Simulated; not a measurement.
{"formula": "Cs2NaLuAt6", "space_group": "Fm-3m", "property": "refractive index and optical absorption", "method": {"name": "r²SCAN with spin–orbit coupling, by independent particles, with the shift that would give HSE06's gap without the coupling, and without excitons, local fields or phonons", "program": "dft", "known_error": "In our tests it missed 15 measured gaps of compounds of Tl, Pb or Bi by 0.4 eV on average, mostly too low, and eight refractive indices were 4% too high."}, "notes": ["Each transition is smeared by 0.1 eV, which limits how well an onset is placed.", "The onsets rest on HSE06's gap, which is too narrow in such halides, and leave out excitons, which lower a real edge and so take back part of that error. In our tests on five, that gap lay from 1.5 eV under the measured edge of absorption to 0.3 above it.", "The remaining notes are on the crystal's structure and ground state.", "Nearly all the compounds of At from which the hull is built are copies of like elements' compounds, so a missing competing phase is likelier than usual.", "Spin–orbit coupling, left out unless a result names it, is strong in At. In our r²SCAN tests it raised four astatides' formation energies by 0.2 eV per At atom, lowered KAtF₄'s by as much, and narrowed the astatides' gaps by up to 0.9 eV.", "The gap in r²SCAN+rVV10 is typically 20 to 30% too narrow, by our tests.", "With spin–orbit coupling a gap in r²SCAN+rVV10 is usually too narrow, so it needn't be nearer the real one than the gap without."], "values": {"refractive_index_at_long_wavelengths": 2.1, "electronic_permittivity": 4.43, "refractive_index_at_589_nm": 2.26, "abbe_number": 7.6, "onset_of_direct_absorption_at_1_per_μm_eV": 2.87, "onset_above_band_gap_eV": 0.04, "onset_of_direct_absorption_at_10_per_μm_eV": 3.14, "direct_absorption_at_589_nm_per_μm": 0, "efficiency_of_an_ideal_solar_cell_0.5_μm_thick_by_direct_absorption_percent": 6.2}, "structure": {"cell": {"a": 12.348}, "sites": [["Cs", "8c", 0.25, 0.25, 0.25], ["Na", "4a", 0, 0, 0], ["Lu", "4b", 0.5, 0.5, 0.5], ["At", "24e", 0.2543, 0, 0]], "relaxed_in": "r²SCAN+rVV10", "starting_structure": "a guess, made by putting other elements into another crystal's structure, with its cell estimated from like compounds, by learned potentials and a fit to DFT's volumes"}, "ground_state": {"method": "r²SCAN+rVV10", "program": "dft", "energy_above_hull_meV_per_atom": 25, "magnetic_order": "none"}, "notes_on_the_results": {"notes": ["Every transition is moved up by 0.17 eV, which without the coupling would make the least direct gap 3.43 eV, as in HSE06. The coupling narrows r²SCAN's least direct gap by 0.60 eV, to 2.65 eV, which the shift makes 2.82 eV. It narrows r²SCAN's band gap by 0.60 eV, and the same change turns the 3.43 eV in HSE06 into 2.82 eV.", "Up to 10 eV, the mean ε₂, smoothed by 0.1 eV, has peaks of 4.0 at 4.1 eV, 4.9 at 5.9 eV and 3.5 at 8.1 eV.", "Sunlight (AM1.5G) offers 2.9 mA/cm² above the band gap of 2.82 eV, of which a film 500 nm thick on a mirror, with no reflection at its front, absorbs 2.7. With only the radiative loss of a perfect absorber with that gap, a film's efficiency would be 6.2%.", "Without the coupling, by the same functional and shift, absorption would reach 1 per μm at 3.69 eV, which is 0.26 eV above its band gap of 3.43 eV; the index at 589 nm would be 2.15; the Abbe number would be 13.2; a film's efficiency would be 0.6%."]}, "run_times": {"this_property": ["r²SCAN single point, 2 runs (10 atoms): 4 s (3×3×3 k-mesh) and 8 s (5×5×5 k-mesh) on 4 vCPUs (AMD EPYC).", "r²SCAN single point with band energies, 2 runs (10 atoms, 3×3×3 k-mesh): 5 s (bands at 2 k-points) and 11 s (bands at 22 k-points) on 4 vCPUs (AMD EPYC).", "HSE06 single point with band energies (10 atoms, 16 k-points, bands at 2 k-points): 28 s on 16 vCPUs (AMD EPYC).", "r²SCAN+SOC single point with band energies (10 atoms, 3×3×3 k-mesh, with a search for the band edges over many further k-points): 7.8 min on 16 vCPUs (Intel Xeon).", "r²SCAN+SOC single point with independent-particle optics (10 atoms, 4×4×4 k-mesh, 20×20×20 k-mesh for the optics, 164 empty bands): 48 min on 32 vCPUs (AMD EPYC).", "r²SCAN single point with independent-particle optics (10 atoms, 4×4×4 k-mesh, 20×20×20 k-mesh for the optics, 82 empty bands): 7.4 min on 16 vCPUs (Intel Xeon).", "r²SCAN single point with independent-particle optics (10 atoms, 4×4×4 k-mesh, 82 empty bands, k·p interpolation between the k-points): 2.2 min on 4 vCPUs (AMD EPYC).", "Together these used 30 vCPU-hours."]}}